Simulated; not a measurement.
{"formula": "Ca3NiAl3Sn2", "space_group": "P-62m", "property": "electric field gradients and quadrupole couplings", "method": {"name": "r²SCAN", "program": "our DFT code", "known_error": "In our tests on 74 crystals, 83 quadrupole couplings of various elements lay typically 10% from the measured ones, and within 25% four times in five, though small ones can be far off."}, "notes": ["The gradients are for atoms at rest. Vzz is the tensor's principal value of largest size. A coupling is the size of eQVzz/h, for the isotope's tabulated quadrupole moment Q (Stone, IAEA, INDC(NDS)-0833, 2021).", "Spin–orbit coupling is left out, which can move the gradients at and beside Sn. In our tests it moved some heavy elements' by next to nothing, and Bi's in Bi₂Se₃ by over half.", "The gradient at Ni is less sure than the known error says. In our repeats of gradients over 0.3 × 10²¹ V/m² that passed our other checks, our DFT code's and VASP's sizes differed by over a quarter at 17 of 48 sites of Ni and 12 of 44 of Ir, against 4% of all others."], "caution": "Some of these results are doubtful; see the notes after them.", "values": {"sites": {"Ca": {"Vzz_1e21_V_per_m2": -0.87, "asymmetry": 0.15, "isotope": "43Ca", "quadrupole_coupling_size_MHz": 0.856, "highest_NQR_line_MHz": 0.183}, "Ni": {"Vzz_1e21_V_per_m2": 3.33, "asymmetry": 0.0, "isotope": "61Ni", "quadrupole_coupling_size_MHz": 13.1, "highest_NQR_line_MHz": 6.53}, "Al": {"Vzz_1e21_V_per_m2": -1.58, "asymmetry": 0.02, "Vzz_axis": "along c", "isotope": "27Al", "quadrupole_coupling_size_MHz": 5.61, "highest_NQR_line_MHz": 1.68}, "Sn": {"Vzz_1e21_V_per_m2": -23.3, "asymmetry": 0.0}}}, "structure": {"cell": {"a": 7.217, "c": 4.429}, "sites": [["Ca", "3f", 0.4014, 0, 0], ["Ni", "1a", 0, 0, 0], ["Al", "3g", 0.7823, 0, 0.5], ["Sn", "2d", "1/3", "2/3", 0.5]], "relaxed_in": "r²SCAN", "starting_structure": "a guess, made by putting other elements into a known structure and scaling its cell"}, "ground_state": {"method": "r²SCAN", "program": "our DFT code", "energy_above_hull_meV_per_atom": 131, "magnetic_order": "none"}, "notes_on_the_results": {"notes": ["By Löwdin's projections, Al's p orbital along the axis of Vzz holds 0.94 electrons, and the two across it 0.70 each on average. These counts move charge from anions to cations, so they compare only between sites with like neighbours, and to about 0.03 electron. In our tests such counts followed large changes of a gradient, but not always those of about 10%.", "At Ca, Ni and Sn, a coarser mesh of k-points may change the gradient by up to a quarter, or by 0.04 × 10²¹ V/m² where it is small."]}, "run_times": {"this_property": ["Our DFT code, r²SCAN single point with electric field gradients (9 atoms, 2,736 k-points): 20 s on 16 vCPUs (AMD EPYC).", "Our DFT code, r²SCAN single point with electric field gradients (9 atoms, 1,134 k-points): 31 s on 4 vCPUs (AMD EPYC).", "Our DFT code, r²SCAN single point (9 atoms, 539 k-points): 28 s on 4 vCPUs (AMD EPYC).", "Together these used 9.3 vCPU-minutes."]}}